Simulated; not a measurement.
{"material": "amorphous SiO₂/largely crystalline HfO₂ with an oxide layer of 50% Rb and 50% Zr", "family": "dipole layers between amorphous silica and largely crystalline hafnia", "design": {"dopant": "Rb", "codopant": "Zr", "share": 50}, "added_cations_1e14_per_cm2": {"Rb": 3.63, "Zr": 3.63}, "method": "Learned potentials made this structure. NEP89 quenched the two films, and PET-MAD relaxed them, and then, with every mass set to 25 u, melted the middle of the stack at 5000 K, held it at 3200 K for 4.5 ps, cooled it to 1400 K in 9 ps and then to 100 K, and relaxed it. r²SCAN at 500 eV (PAW, Γ point, dipole correction) then relaxed it for up to 12 steps, towards 0.12 eV/Å. Atoms tagged 0 stayed where the potentials put them, and those tagged 2 moved as one body. The undoped stacks' and crystalline oxides' values were calculated beforehand in the DFT code, with the same PAW files. A threshold shift is the vacuum step of a blank, which is the same stack with a layer of HfO₂, less this stack's.", "check_against_measurements": "This method missed its check: for six elements, differences between mean shifts were 0.32 V off, where 0.25 was allowed and predicting no change gives 0.44. That supports a large change's direction, and not its size. The other quantities are unchecked. No measured shift was compared for Rb. No measured shift was compared for Zr.", "limits": "There is no silicon channel, gate metal or fixed charge, and the layer was put at the interface by hand. The potentials have no explicit long-range electrostatics. PET-MAD's energies favour large dipoles more than r²SCAN's do, so it probably exaggerates differences between layers. The slab's free faces can set its gap. The melt's height is fixed by an assumed volume for each oxide, which the added thickness mostly repeats.", "note": "This is one small glass. Its step scatters from glass to glass by 0.6 to 1.2 V, depending on the layer, so only the mean of many is a prediction. A state's shares are as the DFT code divides it among the atoms, and another division would give other shares.", "zero_of_the_shifts": "The blank only adds HfO₂ to HfO₂, which should shift nothing, yet its vacuum step lies 0.26 ± 0.05 V from that of the stack with no layer, for an unknown cause. So the zero of these shifts is unsure by about that much, and those from the blank were mostly more negative than the measured ones.", "threshold_shift_of_all_cells_V": {"mean": -1.13, "standard_error": 0.084, "cells": 127, "mean_from_the_stack_with_no_layer": -0.869}, "r2SCAN": {"vacuum_step_hafnia_less_silica_eV": 0.356, "slab_gap_eV": 3.618, "highest_filled_state_shares": {"O": 0.95, "Si": 0.0, "Hf": 0.03, "Zr": 0.02, "Rb": 0.0}, "lowest_empty_state_shares": {"O": 0.59, "Si": 0.39, "Hf": 0.0, "Zr": 0.0, "Rb": 0.02}, "threshold_shift_V": -1.975, "largest_force_left_eV_per_angstrom": 0.111, "dopants": {"Rb": {"effective_coordination_number": 8.24, "oxygen_bond_angstrom": 3.106, "share_of_its_oxygens_on_Si": 0.73, "share_of_its_oxygens_on_Hf": 0.3}, "Zr": {"effective_coordination_number": 5.02, "oxygen_bond_angstrom": 2.049, "share_of_its_oxygens_on_Si": 0.21, "share_of_its_oxygens_on_Hf": 0.74}}, "Si_O_Si_bridges": 45, "oxygens_on_one_Si": 7, "O_O_bonds": 0}, "structure_from_the_learned_potentials": {"cell_angstrom": [10.5, 10.5, 30.0], "elements": "O O O O O O Si Si O Si Si O Si Si O O O Si O O O O O Si O Si O O O O O O Si O O Si Si Si O Si O O O O Si O O O Si O O Si Si Si O Si O O O Si O Si O O O Si O O O Si O O O Hf O Hf O O Hf O O O O O Hf Hf O O O O O O Hf O Hf O O O O Hf O O O O O O Hf Hf Hf Hf O O Hf O O O Hf Hf O O O Hf O O O Hf Hf Hf O Hf O O O Hf Hf O O Hf O O O O O Hf Zr O O Rb O O Zr Zr O Rb O O Rb Rb Zr O O O", "tags": "010010110101110000001111100001100101110110010101000011100010001111111111211221122212122212112112111122211112121122222122212122222121121112112111111111111111111111", "positions_angstrom": [[6.141, 8.973, 7.706], [3.783, 2.317, 13.737], [9.391, 1.949, 9.466], [10.166, 5.298, 6.66], [0.674, 7.836, 10.423], [6.963, 2.756, 8.819], [8.316, 3.196, 9.623], [0.764, 0.199, 13.683], [1.742, 6.793, 5.888], [3.657, 7.188, 12.038], [8.683, 5.002, 7.266], [8.724, 0.37, 11.472], [7.782, 3.263, 12.806], [8.464, 8.059, 13.793], [5.403, 3.307, 6.861], [3.148, 7.397, 8.065], [1.824, 9.548, 8.389], [3.17, 6.574, 6.66], [3.683, 3.306, 8.839], [4.172, 9.455, 9.455], [3.657, 6.078, 10.786], [9.127, 3.451, 13.657], [7.309, 7.014, 13.341], [4.137, 2.628, 10.255], [2.056, 7.339, 12.526], [0.199, 6.823, 6.41], [8.494, 9.266, 6.982], [4.538, 7.1, 5.932], [6.724, 8.22, 5.411], [4.789, 1.191, 10.187], [3.53, 4.198, 17.129], [7.877, 6.436, 7.045], [0.592, 8.653, 8.976], [2.833, 2.652, 11.23], [10.077, 9.801, 9.459], [9.042, 0.432, 9.917], [0.691, 8.156, 12.073], [7.971, 7.747, 16.857], [7.638, 0.006, 9.22], [6.209, 5.946, 12.832], [4.32, 8.55, 11.649], [3.407, 5.007, 6.912], [8.854, 4.558, 8.84], [0.586, 9.733, 12.36], [5.357, 8.448, 6.349], [9.81, 7.612, 12.849], [4.016, 9.436, 6.691], [6.137, 10.161, 11.598], [8.147, 7.855, 6.2], [7.968, 3.675, 6.581], [6.979, 1.038, 6.873], [7.304, 10.127, 7.694], [4.55, 10.121, 10.974], [5.046, 5.325, 10.364], [7.186, 1.728, 13.035], [4.506, 4.257, 7.827], [0.11, 7.644, 7.812], [5.345, 5.358, 8.741], [6.722, 4.445, 13.184], [3.329, 9.028, 8.14], [9.567, 7.525, 5.432], [6.842, 2.643, 7.209], [8.137, 3.473, 11.186], [7.906, 9.571, 13.482], [4.675, 6.453, 13.112], [7.393, 0.218, 12.416], [5.115, 3.791, 10.861], [1.508, 0.143, 18.874], [6.271, 6.032, 11.162], [2.93, 1.673, 12.554], [1.74, 9.862, 14.644], [1.363, 1.593, 13.028], [10.318, 3.527, 24.587], [3.304, 9.468, 19.035], [7.022, 7.651, 20.324], [10.316, 10.218, 23.062], [5.066, 9.099, 22.775], [6.843, 5.16, 20.904], [5.268, 6.465, 20.436], [5.066, 6.377, 22.575], [5.067, 3.848, 22.765], [6.814, 3.528, 24.585], [3.231, 2.58, 20.783], [8.566, 9.103, 22.769], [5.016, 1.459, 20.512], [6.816, 4.966, 23.056], [10.319, 6.334, 24.527], [10.314, 1.084, 24.539], [6.866, 2.402, 20.715], [1.565, 9.098, 22.77], [10.301, 5.18, 20.942], [3.331, 5.502, 20.737], [1.565, 7.625, 24.159], [3.293, 10.489, 20.889], [3.162, 3.551, 15.205], [8.567, 3.853, 22.773], [6.989, 8.989, 17.238], [8.992, 7.598, 18.154], [8.619, 5.014, 18.936], [6.609, 9.311, 19.204], [5.074, 1.127, 22.578], [8.566, 6.38, 22.573], [3.313, 8.774, 24.589], [6.757, 10.43, 20.96], [10.178, 7.692, 20.483], [1.365, 5.243, 18.857], [3.22, 3.965, 19.118], [1.566, 2.379, 24.164], [8.635, 6.416, 20.343], [5.066, 7.627, 24.162], [1.638, 2.742, 18.826], [8.527, 2.435, 18.785], [10.318, 4.964, 23.056], [3.317, 6.331, 24.531], [1.571, 6.375, 22.573], [10.314, 8.775, 24.586], [3.316, 10.212, 23.061], [10.339, 9.211, 19.069], [6.816, 6.334, 24.53], [6.817, 8.776, 24.588], [8.567, 1.132, 22.578], [1.536, 1.434, 20.469], [1.568, 3.846, 22.769], [8.522, 10.194, 19.107], [3.318, 3.525, 24.586], [3.317, 4.964, 23.056], [8.565, 7.63, 24.158], [5.068, 2.38, 24.16], [3.319, 1.083, 24.53], [8.589, 1.234, 20.456], [1.562, 1.125, 22.581], [7.002, 6.492, 16.567], [4.745, 8.129, 19.471], [6.816, 10.218, 23.063], [10.27, 3.727, 18.831], [10.37, 10.448, 20.9], [5.27, 5.404, 18.774], [8.567, 2.38, 24.164], [5.105, 0.162, 18.929], [10.283, 2.481, 20.545], [6.821, 1.085, 24.538], [1.849, 8.059, 19.289], [4.719, 4.745, 14.955], [1.376, 6.459, 20.424], [5.548, 5.117, 16.676], [3.208, 9.612, 17.083], [10.12, 0.861, 14.639], [0.816, 4.553, 11.704], [1.48, 4.318, 14.526], [6.646, 3.614, 17.092], [6.931, 3.722, 19.126], [1.617, 0.091, 16.527], [3.43, 0.238, 12.042], [7.881, 7.705, 10.042], [0.087, 9.501, 17.106], [4.985, 2.901, 19.097], [1.043, 6.853, 16.251], [7.664, 1.075, 16.265], [0.093, 2.918, 15.049], [10.096, 3.495, 16.823], [1.854, 2.045, 15.918], [8.783, 7.953, 15.378]]}, "structure_after_r2SCAN": {"cell_angstrom": [10.5, 10.5, 30.0], "elements": "O O O O O O Si Si O Si Si O Si Si O O O Si O O O O O Si O Si O O O O O O Si O O Si Si Si O Si O O O O Si O O O Si O O Si Si Si O Si O O O Si O Si O O O Si O O O Si O O O Hf O Hf O O Hf O O O O O Hf Hf O O O O O O Hf O Hf O O O O Hf O O O O O O Hf Hf Hf Hf O O Hf O O O Hf Hf O O O Hf O O O Hf Hf Hf O Hf O O O Hf Hf O O Hf O O O O O Hf Zr O O Rb O O Zr Zr O Rb O O Rb Rb Zr O O O", "tags": "010010110101110000001111100001100101110110010101000011100010001111111111211221122212122212112112111122211112121122222122212122222121121112112111111111111111111111", "positions_angstrom": [[6.141, 8.973, 7.706], [3.872, 2.096, 13.673], [9.391, 1.949, 9.466], [10.166, 5.298, 6.66], [0.712, 7.796, 10.382], [6.963, 2.756, 8.819], [8.318, 3.195, 9.625], [0.767, 0.079, 13.623], [1.742, 6.793, 5.888], [3.736, 7.15, 12.028], [8.683, 5.002, 7.266], [8.748, 0.359, 11.468], [7.846, 3.21, 12.818], [8.54, 7.969, 13.731], [5.403, 3.307, 6.861], [3.148, 7.397, 8.065], [1.824, 9.548, 8.389], [3.17, 6.574, 6.66], [3.683, 3.306, 8.839], [4.172, 9.455, 9.455], [3.697, 6.035, 10.787], [9.224, 3.391, 13.602], [7.384, 6.96, 13.224], [4.144, 2.588, 10.244], [2.134, 7.332, 12.482], [0.199, 6.823, 6.41], [8.494, 9.266, 6.982], [4.538, 7.1, 5.932], [6.724, 8.22, 5.411], [4.822, 1.163, 10.184], [3.651, 3.805, 17.08], [7.877, 6.436, 7.045], [0.592, 8.653, 8.976], [2.841, 2.569, 11.218], [10.077, 9.801, 9.459], [9.046, 0.433, 9.915], [0.753, 8.11, 12.027], [8.052, 7.377, 16.731], [7.638, 0.006, 9.22], [6.267, 5.875, 12.816], [4.455, 8.474, 11.597], [3.407, 5.007, 6.912], [8.854, 4.558, 8.84], [0.59, 9.688, 12.248], [5.357, 8.448, 6.349], [9.883, 7.54, 12.787], [4.016, 9.436, 6.691], [6.176, 10.161, 11.61], [8.147, 7.855, 6.2], [7.968, 3.675, 6.581], [6.979, 1.038, 6.873], [7.304, 10.127, 7.694], [4.602, 10.077, 10.964], [5.075, 5.273, 10.365], [7.24, 1.684, 13.064], [4.506, 4.257, 7.827], [0.11, 7.644, 7.812], [5.345, 5.358, 8.741], [6.786, 4.39, 13.212], [3.329, 9.028, 8.14], [9.567, 7.525, 5.432], [6.842, 2.643, 7.209], [8.139, 3.454, 11.188], [7.967, 9.484, 13.443], [4.745, 6.407, 13.107], [7.443, 0.182, 12.438], [5.124, 3.74, 10.852], [1.597, -0.257, 18.759], [6.322, 5.938, 11.147], [2.949, 1.542, 12.508], [1.719, 9.674, 14.534], [1.393, 1.482, 13.008], [10.38, 3.069, 24.469], [3.369, 9.052, 18.91], [7.09, 7.224, 20.206], [10.378, 9.76, 22.944], [5.128, 8.641, 22.657], [6.9, 4.721, 20.803], [5.343, 6.041, 20.325], [5.128, 5.919, 22.457], [5.129, 3.39, 22.647], [6.876, 3.07, 24.467], [3.285, 2.147, 20.686], [8.628, 8.645, 22.651], [5.075, 1.035, 20.403], [6.878, 4.508, 22.938], [10.381, 5.876, 24.409], [10.376, 0.626, 24.421], [6.929, 1.973, 20.589], [1.627, 8.64, 22.652], [10.377, 4.731, 20.799], [3.408, 5.074, 20.6], [1.627, 7.167, 24.041], [3.353, 10.045, 20.771], [3.215, 3.279, 15.167], [8.629, 3.395, 22.655], [6.995, 8.538, 17.151], [9.103, 7.226, 17.99], [8.654, 4.626, 18.84], [6.653, 8.881, 19.112], [5.136, 0.669, 22.46], [8.628, 5.922, 22.455], [3.375, 8.316, 24.471], [6.812, 9.997, 20.846], [10.236, 7.255, 20.354], [1.443, 4.843, 18.749], [3.258, 3.531, 19.034], [1.628, 1.921, 24.046], [8.686, 5.985, 20.274], [5.128, 7.169, 24.044], [1.674, 2.326, 18.739], [8.617, 2.038, 18.69], [10.38, 4.506, 22.938], [3.379, 5.873, 24.413], [1.633, 5.917, 22.455], [10.376, 8.317, 24.468], [3.378, 9.754, 22.943], [10.393, 8.792, 18.944], [6.878, 5.876, 24.412], [6.879, 8.318, 24.47], [8.629, 0.674, 22.46], [1.592, 0.999, 20.375], [1.63, 3.388, 22.651], [8.57, 9.777, 18.988], [3.38, 3.067, 24.468], [3.379, 4.506, 22.938], [8.627, 7.172, 24.04], [5.13, 1.922, 24.042], [3.381, 0.625, 24.412], [8.647, 0.809, 20.343], [1.624, 0.667, 22.463], [7.19, 6.069, 16.348], [4.794, 7.703, 19.369], [6.878, 9.76, 22.945], [10.327, 3.355, 18.823], [10.44, 10.001, 20.764], [5.454, 5.037, 18.639], [8.629, 1.922, 24.046], [5.16, -0.252, 18.813], [10.34, 2.049, 20.489], [6.883, 0.627, 24.42], [1.904, 7.648, 19.16], [4.681, 4.576, 14.887], [1.446, 6.053, 20.306], [5.675, 4.762, 16.564], [3.25, 9.221, 16.949], [10.082, 0.712, 14.529], [0.845, 4.492, 11.771], [1.554, 4.098, 14.516], [6.693, 3.196, 16.962], [6.989, 3.31, 19.008], [1.691, -0.214, 16.476], [3.393, 0.107, 11.954], [7.864, 7.754, 10.168], [0.149, 9.192, 16.984], [5.041, 2.504, 19.012], [1.162, 6.512, 16.223], [7.754, 0.627, 16.252], [0.132, 2.717, 15.022], [10.159, 3.249, 16.79], [1.882, 1.756, 15.828], [8.854, 7.771, 15.292]]}, "run_times": ["melt and quench of 2 cells with the learned potential PET-MAD, 64 runs (162 atoms): 2,123 to 4,220 s each on 4 vCPUs (AMD EPYC, Intel Xeon).", "r²SCAN relaxation, 127 runs (162 atoms): 100 to 1,238 s each on 16 vCPUs (AMD EPYC, Intel Xeon).", "HSE06 single point, 4 runs (162 atoms): 411 to 592 s each on 16 vCPUs (AMD EPYC)."]}